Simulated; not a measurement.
{"film": "amorphous In–Zn oxide (In:Zn = 1:2)", "defect": "one added H", "method": "Plane-wave PAW DFT in VASP 6.6.1, with the potentials In_d, Ga_d_GW, Zn, O and H, at 450 eV, in a periodic amorphous cell of about 72 metal atoms, made self-consistent at the one k-point (¼, ¼, ¼). Each run begins with a rough one in PBEsol, which in a charged cell gives a BRMIX warning, as it starts from neutral atoms. Every run is a single point at a structure that r²SCAN relaxed in our DFT code, in a cell that a learned potential had quenched. A defect's structure is a minimum from a search about one site. It needn't be the lowest there, nor its charge the stable one. The cell has one defect for about 100 O, and a uniform background cancels any charge. Its O are matched to the perfect film's by the least movement, which also names any vacant site, and a distance from the defect is from the nearest of that site and its H. r²SCAN and LAK are meta-GGAs, and HSE06 is a screened hybrid. A quadrupole coupling, as NMR sees it, is C_Q = eQV_zz/h, where V_zz is the largest principal value in size of the electric field gradient at the nucleus, with the atoms at rest and no spin. η is that tensor's asymmetry, from 0 to 1, and near 1 the sign of C_Q means little. Q is 2.85783 for ²H, −25.58 for ¹⁷O, 772 for ¹¹⁵In, 107 for ⁷¹Ga and 122 for ⁶⁷Zn, in mb (Pyykkö, Mol. Phys. 116, 1328, 2018), the last good to 8%. The cores are frozen, so their polarisation is left out. The atoms described are any H, any hydroxyl's O, the nearest metal to any H on metal and, where electrons are trapped, the nearby metal or pair of metals whose spheres gain most s electrons in r²SCAN. Beside an H, those must also match the metals that hold the electrons in our DFT code. If that leaves no O or no metal, the most changed one is added, which is that within 4 Å whose 1s level the defect moves most, up or down. In, Ga and Zn count as bonded to O within 2.65, 2.35 and 2.5 Å, and to H within 2.45, 2.2 and 2.25, and H to O within 1.3.", "film's_making": "The film is modelled by 7 cubic, periodic and stoichiometric cells of 156 atoms, with no surface and no hydrogen of their own. A learned potential cooled each from a melt, at 10 K/ps from 1,900 to 700 K, at no pressure. 1 more of this film's cells was dropped for beginning to crystallise. r²SCAN relaxed the cells to zero pressure, though a cube keeps a shear stress of about 1 GPa, and aged them: it put a vacancy (neutral, and +2) or a proton at each O, or a hydride beside each metal atom, relaxed, undid that and relaxed again, and kept any form that was over 0.04 eV lower with no O–O or metal–metal bond. A wider search can still find lower ones. A sputtered or ALD film isn't made so, and its structure may differ.", "known_errors": "Against PySCF's r²SCAN with all electrons in 11 small molecules, the gradients at In, Ga and Zn were on average 10 to 12% too small with the usual potentials, and 2 to 4% with semicore ones, which free the next s and p shells. With either they were about 4% too small at O, and 3% too large at H. In four cells of amorphous InGaZnO₄, semicore potentials raised In's by 10%, Ga's by 9% and Zn's by 4%. No value here is corrected for that. In five defects' cells with the usual potentials, a cutoff of 600 eV or four k-points moved an element's in r²SCAN by under 1% on average. No larger cell was tried, and no second code has repeated a film.", "lab_check": "Against seven measured couplings of Zn, Ga and O in crystalline oxides and hydroxides, r²SCAN's median miss was 20%, which misses our bar of 15%, LAK's 20% and HSE06's 18%. r²SCAN's were 20 to 26% too small at three Ga, 43% at the one Zn, and up to 17% too large at three O. With semicore potentials, which we tried afterwards, its median miss was 18%. We found none at In or H, or in a film.", "series": "Quadrupole couplings: added H atoms in amorphous In–Zn oxide (In:Zn = 1:2)", "cell": {"name": "cell 2, site 115", "atoms_with_no_defect": "In24 Zn48 O84", "side_Å": 12.53, "film's_density_g/cm³": 6.17}, "charge": "−1", "hydrogen_is": "H on metal", "atoms_within_4_Å_of_the_defect_or_described_below,_by_their_numbers_in_this_cell,_xyz_in_Å": "H 156: 0.00 0.00 0.00; Zn 61: -0.83 -0.98 0.96; In 5: 0.47 -1.62 -1.49; O 130: 0.46 0.21 -2.39; In 15: 1.24 0.78 1.98; O 83: 1.58 2.01 0.15; O 92: 0.76 -1.42 2.11; O 91: -1.15 -2.45 -0.32; Zn 70: -0.26 2.81 0.10; O 127: -0.57 1.95 2.04; O 139: -2.11 2.04 -0.43; In 11: -1.36 1.32 -2.43; O 138: -2.34 -0.44 2.02; In 17: 2.04 1.57 -1.93; Zn 52: -2.53 1.47 1.45; O 141: 3.08 -0.11 1.21; O 75: 1.93 -2.74 -0.63; O 145: -2.16 -0.74 -2.70; O 114: 0.11 2.89 -2.13; Zn 24: -2.63 -2.20 -1.56; O 115: 3.29 -0.37 -2.19", "about_this_form": ["This form is a minimum in r²SCAN, but not in HSE06. Relaxing it in HSE06 in our DFT code led to another structure, with a move of 0.6 Å and a formation energy about 0.1 eV lower. All values here, HSE06's included, are at r²SCAN's structure.", "This form came from a search for H on metal, which usually isn't the lowest at this charge: in r²SCAN a hydroxyl beside a metal–metal bond is often lower.", "The film doesn't go back once this defect is undone, so its changes include a lasting rearrangement."], "nuclei": [{"nucleus": "²H of atom 156", "is": "an H on metal", "neighbours_(and_how_many_O_each_metal_has)": "Zn at 1.60 Å (3 O), In at 2.25 Å (4 O); nearest O at 2.44 and 2.56 Å", "C_Q_MHz": {"r²SCAN": 0.047, "LAK": 0.049, "HSE06": 0.048}, "η": {"r²SCAN": 0.38, "LAK": 0.39, "HSE06": 0.38}}, {"nucleus": "¹⁷O of atom 138", "is": "the most changed O within 4 Å", "neighbours_(and_how_many_O_each_metal_has)": "Zn at 1.92 Å (3 O), Zn at 2.00 Å (5 O), In at 2.08 Å (4 O)", "from_the_defect_Å": 3.13, "in_the_perfect_film": "Zn at 1.90 Å (4 O), Zn at 1.93 Å (4 O), In at 2.03 Å (4 O)", "moved_from_there_Å": 0.44, "in_the_perfect_film_in_r²SCAN": {"C_Q_MHz": 4.17, "η": 0.78}, "C_Q_MHz": {"r²SCAN": -2.75, "LAK": -2.58, "HSE06": -2.98}, "η": {"r²SCAN": 0.68, "LAK": 0.66, "HSE06": 0.66}}, {"nucleus": "⁶⁷Zn of atom 61", "is": "the nearest metal to an H on metal", "neighbours": "O at 1.92, 1.98 and 2.02 Å; H at 1.60 Å; nearest metal In at 2.85 Å", "from_the_defect_Å": 1.6, "in_the_perfect_film": "O at 1.90, 1.98, 2.01 and 2.10 Å; nearest metal In at 2.86 Å", "moved_from_there_Å": 0.32, "in_the_perfect_film_in_r²SCAN": {"C_Q_MHz": -17.8, "η": 0.84}, "C_Q_MHz": {"r²SCAN": -17.7, "LAK": -18.1, "HSE06": -18.5}, "η": {"r²SCAN": 0.47, "LAK": 0.46, "HSE06": 0.46}}], "other_atoms_within_4_Å": {"columns": "the atom (and its neighbours), its distance from the defect in Å, C_Q in MHz in the perfect film in r²SCAN, the same here in r²SCAN, LAK and HSE06, and η here in r²SCAN", "rows": ["In 5 (4 O and 1 H, was 5 O) 2.25 259 -257 -255 -271 0.94", "O 130 (In3Zn) 2.45 2.65 1.76 1.58 1.92 0.71", "In 15 (6 O) 2.47 106 159 158 168 0.80", "O 83 (In3Zn) 2.56 3.28 3.53 3.25 3.77 0.15", "O 92 (In2Zn2) 2.66 6.34 5.80 5.54 6.04 0.28", "O 91 (InZn3) 2.73 1.81 1.93 1.76 2.07 0.93", "Zn 70 (5 O) 2.82 15.6 13.2 13.5 13.5 0.77", "O 127 (InZn3) 2.88 3.03 2.44 2.30 2.57 0.52", "O 139 (In2Zn2) 2.97 2.84 3.11 2.80 3.35 0.24", "In 11 (6 O) 3.08 -147 -173 -171 -180 0.81", "In 17 (6 O) 3.22 -221 213 212 223 0.55", "Zn 52 (5 O, was 4 O) 3.27 16.4 11.5 11.8 11.9 0.79", "O 141 (In4) 3.31 4.49 3.92 3.66 4.19 0.29", "O 75 (In2Zn) 3.41 3.82 4.58 4.20 4.81 0.14", "O 145 (In2Zn, was In2Zn2) 3.53 -2.04 3.25 2.98 3.46 0.36", "O 114 (In3Zn2) 3.59 -1.95 -1.72 -1.56 -1.86 0.56", "Zn 24 (4 O) 3.77 11.8 -14.0 -14.2 -14.5 0.57", "O 115 (In3Zn) 3.97 2.19 1.76 1.69 1.79 0.95"]}, "run_times": ["r²SCAN ground state, with core levels and field gradients, in VASP, 2 runs (156 to 157 atoms): 355 to 508 s each on 16 vCPUs (AMD EPYC).", "LAK ground state, with core levels and field gradients, in VASP (157 atoms): 478 s on 16 vCPUs (Intel Xeon).", "HSE06 ground state, with core levels and field gradients, in VASP (157 atoms): 3,167 s on 16 vCPUs (AMD EPYC)."]}